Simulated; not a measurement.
{"formula": "AgTaS3", "space_group": "Cmcm", "property": "point defect", "of": {"defect": "interstitial Ag"}, "method": {"name": "HSE06 supercell at one k-point, with the atoms held where r²SCAN left them after a search in PBEsol, and corrected for its size", "program": "VASP 6.6.1, with our DFT code for the band gap and the permittivities, and pydefect 0.10.1 for the correction", "known_error": "This sort of defect wasn't checked systematically, but donors' levels deeper than 0.1 eV were 0.3 eV from measured ones on average, and anion vacancies' 0.5 eV; those tests had no host whose gap r²SCAN closes."}, "notes": ["Charges from +3 to −1 were calculated, in a supercell of 50 atoms whose images lie 10.3 Å apart. There, at one mean-value k-point, away from Γ, VASP relaxed eleven defect structures with PBEsol, and then, with r²SCAN, the best at each charge that the defect held. A relaxation stops, often at its first step in the second functional, once it is predicted to gain under 4 meV more in the first or 8 meV in the second, and that gain is counted. One that runs out of steps may have up to 50 meV left. The size correction (after Kumagai and Oba) uses a static permittivity of 12 to 20 by axis, from our DFT code's perturbation theory with r²SCAN. That functional gives this crystal next to no gap, so the permittivity is a rough one, from a coarse k-mesh that avoids the points of high symmetry, and with the response to a field in HSE06.", "Where Ag has a partly filled d or f shell, its levels are less sure, since its structures and spins come from semilocal functionals, and a hybrid too can misplace such a shell.", "A shallow level's depth isn't the hybrid's own, since the model takes its mass and permittivity from the study in r²SCAN.", "The values leave out spin–orbit coupling.", "The remaining notes are on the crystal's structure and ground state.", "A real form can lie above another if it is made at high pressure or temperature. DFT can also misrank two forms, as r²SCAN puts rutile above anatase, and hcp Co above bcc.", "r²SCAN puts Cu's and Ag's filled d levels too high, so such a compound's gap is typically 0.6 to 1.1 eV too narrow, and can close."], "caution": "Some of these results are doubtful; see the notes after them.", "structure": {"cell": {"a": 3.387, "b": 14.139, "c": 7.781}, "sites": [["Ag", "4a", 0, 0, 0], ["Ta", "4c", 0, 0.2627, 0.25], ["S", "4c", 0, 0.8962, 0.25], ["S", "8f", 0, 0.3266, 0.5707]], "relaxed_in": "r²SCAN", "starting_structure": "a measured one from the Crystallography Open Database"}, "values": {"host_band_gap_eV": 0.39, "stable_charges": [1, 0], "transition_levels": [{"charges": "+1/0", "above_valence_band_eV": 0.36, "below_conduction_band_eV": 0.03, "kind": "shallow donor"}]}, "ground_state": {"method": "r²SCAN", "program": "our DFT code", "energy_above_hull_meV_per_atom": 11, "magnetic_order": "none"}, "notes_on_the_results": {"notes": ["VASP then ran HSE06 on two of the defect's structures and on the perfect cell, with the atoms held. Those are the states that were stable in r²SCAN or might become so, with any other spin that lay lowest in PBEsol but that neither of the two could hold, and the hybrid hasn't tested any other charge. The valence-band top is the perfect cell's highest level, moved by r²SCAN's step from its k-point to the true top, and the gap of 0.4 eV is HSE06's by our DFT code.", "As the Fermi level rises through the gap, the defect's charge goes from +1 to 0. (+1/0) is shallow: no deeper state of its electron was found, and a hydrogen-like model with a calculated band mass of 0.47 free-electron masses binds it by roughly 0.027 eV. No negative state was found to be stable in the gap.", "Counting from the valence-band top, the study from r²SCAN's energies, in the same gap, has (+1/0) shallow, about 0.027 eV from the conduction-band bottom by a hydrogen-like model.", "At a charge of +1, it has 4 S at 2.41 to 2.94 Å and 2 Ag at 2.87 Å, and one Ag atom has moved 1.1 Å away from it.", "In HSE06 some of the charge is in a band at a charge of 0, so that state is left out.", "These further numbers aren't settled. A state at a charge of 0 isn't counted, since some of the charge is in a band. If it is counted, then by HSE06's own states, at +1 and 0, (+1/0) lies 0.32 eV inside the conduction band. The energy of so spread an electron depends on the cell. At its one k-point, the perfect crystal's lowest empty level lies 0.53 eV above the conduction-band bottom, and the electron gains up to 0.14 eV by exchange with itself.", "Only its likeliest places were calculated, so a lower one may have been missed. With so narrow a gap in r²SCAN the bands are far from parabolic, so the band mass is rough, and so is a shallow level's depth. Only the nearest neighbours are listed, so longer bonds may be left out.", "In r²SCAN the crystal's bands meet or nearly do, so its step to the valence-band top is rough.", "The remaining notes are on the crystal's structure and ground state.", "The crystal lies 11 meV per atom above another structure of this formula, one from our own calculations in space group P-1."]}, "run_times": {"this_property": ["Our DFT code, r²SCAN single point (10 atoms, 60 k-points): 10 s on 4 vCPUs (Intel Xeon).", "Our DFT code, HSE06 single point with band energies, 2 runs (10 atoms, 80 k-points): 31 s (bands at 1 k-point) and 58 s (bands at 6 k-points) on 16 vCPUs (AMD EPYC).", "Our DFT code, HSE06 single point (10 atoms, 80 k-points): 23 s on 16 vCPUs (AMD EPYC).", "Our DFT code, r²SCAN single point with band energies (10 atoms, 108 k-points, bands at 4 k-points): 14 s on 4 vCPUs (Intel Xeon).", "Our DFT code, r²SCAN DFPT permittivity and Born charges with their ground state, stopped by an error (10 atoms, 60 k-points): 3.4 min on 16 vCPUs (Intel Xeon).", "Our DFT code, HSE06 DFPT permittivity and Born charges with their ground state (10 atoms, 60 k-points): 7.6 min on 32 vCPUs (AMD EPYC).", "Our DFT code, r²SCAN DFPT Γ-point phonons with their ground state (10 atoms, 60 k-points): 8.9 min on 16 vCPUs (Intel Xeon).", "pydefect, finite-size charge corrections, 11 runs: 2 s each on 4 vCPUs, summing to 22 s.", "Its runs, timed or not, include those on the perfect crystal, and the semilocal search for the defect's structures."]}}